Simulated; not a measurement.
{"formula": "La2PdZn4Ga3", "space_group": "P-4m2", "property": "Bader charges", "method": {"name": "r²SCAN, with Bader's analysis of the density", "program": "our DFT code", "known_error": "In our tests on over 100 crystals, our DFT code's and VASP's mean charges of an element differed by 0.01 e in the median, and by about 0.3 e at most, in perchlorates, where our DFT code's match a calculation with all the electrons."}, "notes": ["Sites are numbered by element in the order of the structure's list, and are given only where an element's atoms differ by 0.05 e or more.", "A Bader charge is not an oxidation state: in a salt it's usually smaller, and in an alloy it also counts how the atoms share the space.", "Our own script averages the atoms' charges, and gives any maximum of the density on a bond between two like atoms of a non-metal or metalloid to those atoms.", "Electrons between the atoms, as in an electride, count as an atom's unless the density has a maximum there."], "structure": {"cell": {"a": 4.364, "c": 10.221}, "sites": [["La", "2g", 0, 0.5, 0.2483], ["Pd", "1a", 0, 0, 0], ["Zn", "1c", 0.5, 0.5, 0.5], ["Zn", "1d", 0, 0, 0.5], ["Zn", "2g", 0, 0.5, 0.8751], ["Ga", "1b", 0.5, 0.5, 0], ["Ga", "2g", 0, 0.5, 0.6333]], "relaxed_in": "r²SCAN", "starting_structure": "a calculated one from the Alexandria database"}, "values": {"mean_charges_e": {"La": 1.51, "Pd": -0.8, "Zn": -0.19, "Ga": -0.48}, "charges_of_unlike_sites_e": {"Zn1": -0.22, "Zn2": -0.21, "Zn3": -0.17, "Ga1": -0.29, "Ga2": -0.57}, "mean_basin_volumes_Å3": {"La": 22.8, "Pd": 21.4, "Zn": 16.9, "Ga": 20.0}}, "ground_state": {"method": "r²SCAN", "program": "our DFT code", "energy_above_hull_meV_per_atom": 34, "magnetic_order": "none"}, "run_times": {"this_property": ["Our DFT code, r²SCAN single point with Bader charges (10 atoms, 432 k-points): 44 s on 4 vCPUs (AMD EPYC)."]}}